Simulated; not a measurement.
{"formula": "La2Ga5Al", "space_group": "Amm2", "property": "orbital make-up of the electronic states", "method": {"name": "r²SCAN, with Löwdin's projections of the states", "program": "our DFT code", "known_error": "In our tests on 61 crystals, our DFT code and VASP agreed within 0.05 eV on a centre and 1 point on a share nine times in ten, but another choice of orbitals often changes a share by 10 to 60% of itself, and typically moves a centre by 0.1 eV, or by 0.3 for an early metal's d and 0.7 for a metal's p."}, "notes": ["Our DFT code projects the states on free atoms' orbitals, made orthogonal by Löwdin's method, and our own script averages over energy, so counts and shares are approximate.", "A shell's centre is the mean energy of the middle 80% of its filled states, over all its element's atoms, and its marks are the means around their 10% and 90% points. Its count includes its share of the bonds, so a formally empty shell has one too.", "Energies are from the Fermi level, and states are counted down to −12 eV, or −17 for La 5d, Ga 4s, Ga 4p and Al 3p. A shell may have gaps between its marks, so its centre is a mean and needn't be a level. Weight in a distant band can pull a mark far out, and the centre too.", "Densities of states are of both spins, and are converged to about 5%, except beside narrow peaks and in dips. Those at the Fermi level are averaged over about 0.1 eV, so beside a steep edge they take in its tail.", "The rest of the states lies in shells that aren't named, such as most elements' outer s, or in no orbital, as between the atoms. Most metals' empty p shells aren't projected on, so their neighbours' counts and shares take in part of that weight.", "The d shell of La is wide enough to take in part of the neighbours' states, so its weight in the filled states and at the Fermi level can be too high.", "The f shell of La is empty in the free atom, so its count is mixed in from other states, and its weight in the filled states and at the Fermi level depends much on the projection."], "structure": {"cell": {"a": 4.493, "b": 6.69, "c": 11.566}, "sites": [["La", "2a", 0, 0, 0], ["La", "2b", 0.5, 0, 0.3328], ["Ga", "2a", 0, 0, 0.5312], ["Ga", "4d", 0, 0.2062, 0.737], ["Ga", "4e", 0.5, 0.208, 0.595], ["Al", "2b", 0.5, 0, 0.7967]], "relaxed_in": "r²SCAN", "starting_structure": "a calculated one from the Open Quantum Materials Database"}, "values": {"filled_shells": {"La 5d": {"electrons_per_atom": 2.3, "centre_eV": -2.1, "lower_mark_eV": -5.8, "upper_mark_eV": -0.5}, "La 4f": {"electrons_per_atom": 0.1, "centre_eV": -1.39, "lower_mark_eV": -4.3, "upper_mark_eV": -0.2}, "Ga 4s": {"electrons_per_atom": 1.1, "centre_eV": -5.85, "lower_mark_eV": -9.7, "upper_mark_eV": -2.2}, "Ga 4p": {"electrons_per_atom": 2.0, "centre_eV": -3.0, "lower_mark_eV": -8.1, "upper_mark_eV": -0.7}, "Al 3p": {"electrons_per_atom": 1.9, "centre_eV": -3.2, "lower_mark_eV": -8.5, "upper_mark_eV": -0.7}}, "states_at_the_fermi_level_per_eV_per_atom": 0.3, "mean_states_per_eV_per_atom_in_ranges_from_the_fermi_level": {"−1.5 to 0 eV": 0.56, "−0.3 to 0 eV": 0.32, "0 to 0.3 eV": 0.28, "0 to 1.5 eV": 0.4}, "shares_at_the_fermi_level_percent": {"Ga 4p": 43, "La 5d": 35, "Al 3p": 9, "La 4f": 6, "Ga 4s": 4, "the rest": 3}, "states_at_the_fermi_level_per_eV_per_atom_of_its_element": {"La 5d": 0.43, "La 4f": 0.075, "Ga 4s": 0.019, "Ga 4p": 0.21, "Al 3p": 0.21}}, "ground_state": {"method": "r²SCAN", "program": "our DFT code", "energy_above_hull_meV_per_atom": 45, "magnetic_order": "none"}, "notes_on_the_results": {"notes": ["Within 1.5 eV of the Fermi level the density of states, per eV and atom and averaged over about 0.1 eV, is highest (0.79) at −0.95 eV. It stays above half of that from −2.28 to −0.48 eV, which reaches beyond those 1.5 eV. Within 1.5 eV of the Fermi level it is lowest (0.24) at +0.40 eV."]}, "run_times": {"this_property": ["Our DFT code, r²SCAN single point with density of states (8 atoms, 288 k-points, 2,160-point k-mesh for the density of states): 34 s on 16 vCPUs (AMD EPYC)."]}}